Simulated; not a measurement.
{"formula": "Nd2Mn3Cu9As7", "space_group": "P-6", "property": "electric field gradients and quadrupole couplings", "method": {"name": "r²SCAN", "program": "our DFT code", "known_error": "In our tests on 74 crystals, none a known magnet or with a U, 83 quadrupole couplings lay typically 10% from the measured ones, but small ones can be far off, and in four salts with nearly degenerate d orbitals Fe's Mössbauer splittings were mostly 1.6 to 3 times too large."}, "notes": ["The gradients are for atoms at rest. Vzz is the tensor's principal value of largest size. A coupling is the size of eQVzz/h, for the isotope's tabulated quadrupole moment Q (Stone, IAEA, INDC(NDS)-0833, 2021). A site's number counts its element's sites in the structure's order.", "In our tests on five metals of lanthanides with 4f in the core, each relaxed in both codes, our DFT code's and VASP's gradients at atoms other than the lanthanide and Pt differed by up to a quarter, and small ones and their asymmetries by more.", "Any hyperfine field from the 4f moments of Nd is left out.", "The remaining notes are on the crystal's structure and ground state.", "Nd is calculated as trivalent, with its 4f electrons held in the core, so their moment and levels are left out. Its PAW file is pslibrary's, regenerated with an added f projector that was set by agreement with VASP.", "r²SCAN can give a metal moments that are too large, or that the real one lacks, and can choose the wrong order."], "caution": "Some of these results are doubtful; see the notes after them.", "values": {"sites": {"Nd1": {"Vzz_1e21_V_per_m2": null}, "Nd2": {"Vzz_1e21_V_per_m2": null}, "Mn": {"Vzz_1e21_V_per_m2": -1.15, "asymmetry": 0.04, "isotope": "55Mn", "quadrupole_coupling_size_MHz": 9.22, "highest_NQR_line_MHz": 2.76}, "Cu1": {"Vzz_1e21_V_per_m2": 0.31, "asymmetry": 0.92, "Vzz_axis": "at right angles to c", "isotope": "63Cu", "quadrupole_coupling_size_MHz": 1.66, "highest_NQR_line_MHz": 0.941}, "Cu2": {"Vzz_1e21_V_per_m2": -1.4, "asymmetry": 0.26, "Vzz_axis": "at right angles to c (towards a neighbouring Cu)", "isotope": "63Cu", "quadrupole_coupling_size_MHz": 7.43, "highest_NQR_line_MHz": 3.75}, "Cu3": {"Vzz_1e21_V_per_m2": 1.29, "asymmetry": 0.73, "Vzz_axis": "along c", "isotope": "63Cu", "quadrupole_coupling_size_MHz": 6.85, "highest_NQR_line_MHz": 3.72}, "As1": {"Vzz_1e21_V_per_m2": 0.57, "asymmetry": 0.25, "isotope": "75As", "quadrupole_coupling_size_MHz": 4.28, "highest_NQR_line_MHz": 2.16}, "As2": {"Vzz_1e21_V_per_m2": -7.91, "asymmetry": 0.67, "isotope": "75As", "quadrupole_coupling_size_MHz": 59.4, "highest_NQR_line_MHz": 31.9}, "As3": {"Vzz_1e21_V_per_m2": 5.5, "asymmetry": 0.57, "isotope": "75As", "quadrupole_coupling_size_MHz": 41.3, "highest_NQR_line_MHz": 21.8}}}, "structure": {"cell": {"a": 9.888, "c": 3.972}, "sites": [["Nd", "1a", 0, 0, 0], ["Nd", "1d", "1/3", "2/3", 0.5], ["Mn", "3j", 0.4465, 0.211, 0], ["Cu", "3j", 0.0889, 0.7104, 0], ["Cu", "3k", 0.0407, 0.2849, 0.5], ["Cu", "3k", 0.504, 0.4544, 0.5], ["As", "1f", "2/3", "1/3", 0.5], ["As", "3j", 0.0812, 0.4523, 0], ["As", "3k", 0.2484, 0.2112, 0.5]], "relaxed_in": "r²SCAN", "starting_structure": "a measured one from the Crystallography Open Database"}, "ground_state": {"method": "r²SCAN", "program": "our DFT code", "energy_above_hull_meV_per_atom": 32, "magnetic_order_without_4f_moments": "ferrimagnetic", "kind_of_order_is_decided_in_this_method": false}, "notes_on_the_results": {"notes": ["In 10²¹ V/m², Vzz comes out as −5.91 (asymmetry 0.06) at Nd1 and −3.42 (asymmetry 0.06) at Nd2. That isn't given as a value, since the 4f electrons are frozen as a round shell, which leaves out their own gradient.", "By Löwdin's projections, Cu1's d orbitals hold 9.77 electrons, and dxy + dx²−y² − (dxz + dyz)/2 − dz² is −0.01, with z along the axis of Vzz; Cu2's d orbitals hold 9.77 electrons, and dxy + dx²−y² − (dxz + dyz)/2 − dz² is 0.00, with z along the axis of Vzz; Cu3's d orbitals hold 9.77 electrons, and dxy + dx²−y² − (dxz + dyz)/2 − dz² is −0.01, with z along the axis of Vzz. These counts move charge from anions to cations, so they compare only between sites with like neighbours, and to about 0.03 electron. A positive imbalance makes Vzz more positive, but uneven p orbitals, which aren't counted, often outweigh it.", "At Mn, As1, As2 and As3, a coarser mesh of k-points may change the gradient by up to a quarter, or by 0.04 × 10²¹ V/m² where it is small.", "The gradients are those of the magnetic state, whose order, uneven filling of the orbitals or slight distortion can give a site a gradient or an asymmetry that the structure's symmetry forbids. Where it makes a site's atoms differ, the largest is given. Vzz runs from +0.24 to +0.31 at Cu1, from −1.40 to −1.34 at Cu2, from +1.21 to +1.29 at Cu3, from −1.15 to −0.99 at Mn, from −7.91 to −7.31 at As2 and from +5.03 to +5.50 at As3. An NQR line leaves out the hyperfine field of that order, which would split it.", "Where the asymmetry is near 1, Vzz's sign and axis say little.", "The remaining notes are on the crystal's structure and ground state.", "The magnetic order is undecided, since the lowest states are too close to rank with confidence.", "A non-collinear magnetic order, of which none was calculated, is likely to be lower.", "In its magnetic order, a distortion shifts atoms by up to 0.03 Å, which is averaged out in the structure that is given."]}, "run_times": {"this_property": ["Our DFT code, r²SCAN single point with electric field gradients, 2 runs (21 atoms, spin-polarised): 2.6 min (270 k-points) and 6.2 min (576 k-points) on 16 vCPUs (AMD EPYC).", "Our DFT code, r²SCAN single point (21 atoms, 468 k-points, spin-polarised): 6.8 min on 16 vCPUs (AMD EPYC).", "Together these used 4.1 vCPU-hours."]}}